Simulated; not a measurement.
{"formula": "Y2Au5F21", "space_group": "P2/c", "property": "electronic permittivity and Born charges", "method": {"name": "HSE06 perturbation theory, with the ions held, on the structure from r²SCAN", "program": "dft", "known_error": "In our tests of HSE06 on 19 crystals without moments, the electronic permittivity was typically 2% from the measured one, and at worst 35% too low."}, "notes": ["The indices and the reflectance, at normal incidence, hold well below the gap and above the vibrations, and the polarisability is by Clausius and Mossotti's relation. A single permittivity is a mean over directions, and the single index and the reflectance follow from the mean electronic permittivity. The principal indices are listed lowest first, and the birefringence is their spread.", "Tensors have x along a and y in the plane of a and b, and a Born tensor is that of the atom at its site's listed position, with a row for each direction of the field. An element's sites are numbered in the structure's order.", "The structure's stability wasn't tested in HSE06.", "The values leave out spin–orbit coupling.", "The remaining notes are on the crystal's structure and ground state.", "In our tests on compounds of Rh, Ir, Pd, Pt or Au with oxygen or a halogen, the gap in r²SCAN was typically 30 to 50% narrower than HSE06's, which may itself be too wide.", "With spin–orbit coupling a gap in r²SCAN is usually too narrow, so it needn't be nearer the real one than the gap without."], "caution": "The crystal's structure or ground state is in some doubt; see the notes after the results.", "values": {"electronic_permittivity": 2.51, "refractive_index": 1.58, "principal_refractive_indices": [1.539, 1.602, 1.608], "birefringence": 0.069, "reflectance_below_the_gap": 0.051, "electronic_polarisability_Å3_per_formula_unit": 33.9, "electronic_permittivity_tensor": [[2.42, 0, -0.08], [0, 2.59, 0], [-0.08, 0, 2.52]], "born_charges_e": [{"site": "Y", "mean": 4.51, "tensor": [[4.53, -0.1, -0.06], [-0.07, 4.45, 0.25], [0.16, 0.03, 4.55]]}, {"site": "Au1", "mean": 2.31, "tensor": [[0.97, 0, -0.06], [0, 3.14, 0], [-0.2, 0, 2.82]]}, {"site": "Au2", "mean": 2.43, "tensor": [[2.25, -0.84, 0.13], [-0.5, 2.07, 0.09], [0.06, 0.06, 2.98]]}, {"site": "Au3", "mean": 2.34, "tensor": [[2.46, -0.2, -0.66], [-0.06, 2.98, 0.13], [-0.64, 0.08, 1.58]]}, {"site": "F1", "mean": -1.21, "tensor": [[-1.54, 0.57, 0.02], [0.53, -1.24, 0.04], [-0.11, 0.09, -0.85]]}, {"site": "F2", "mean": -1.06, "tensor": [[-1.24, 0.48, -0.71], [0.39, -0.71, 0.41], [-0.74, 0.53, -1.21]]}, {"site": "F3", "mean": -0.82, "tensor": [[-0.44, 0.09, -0.04], [0.11, -0.99, -0.47], [0.01, -0.5, -1.03]]}, {"site": "F4", "mean": -1.13, "tensor": [[-0.55, -0.15, -0.16], [-0.17, -1.48, -1.03], [-0.12, -0.87, -1.37]]}, {"site": "F5", "mean": -1.01, "tensor": [[-1.15, 0.25, 0.65], [0.29, -0.73, -0.4], [0.76, -0.31, -1.14]]}, {"site": "F6", "mean": -0.95, "tensor": [[-0.74, -0.3, 0.53], [-0.27, -0.81, 0.64], [0.43, 0.56, -1.31]]}, {"site": "F7", "mean": -0.73, "tensor": [[-1.13, -0.01, 0.36], [0.02, -0.39, -0.01], [0.36, 0, -0.67]]}, {"site": "F8", "mean": -1.0, "tensor": [[-0.52, 0.06, 0.06], [0.07, -1.9, 0.17], [0.04, 0.12, -0.58]]}, {"site": "F9", "mean": -1.07, "tensor": [[-0.43, -0.25, 0.07], [-0.13, -2.22, 0.42], [0.04, 0.24, -0.55]]}, {"site": "F10", "mean": -1.0, "tensor": [[-0.79, 0.18, -0.65], [0.19, -0.62, 0.45], [-0.7, 0.36, -1.59]]}, {"site": "F11", "mean": -1.07, "tensor": [[-1.97, 0.37, 0.5], [0.35, -0.6, -0.08], [0.5, -0.11, -0.64]]}]}, "structure": {"cell": {"a": 9.006, "b": 7.952, "c": 14.763, "beta": 126.43}, "sites": [["Y", "4g", 0.3137, 0.3296, 0.4983], ["Au", "2e", 0, 0.9738, 0.25], ["Au", "4g", 0.1931, 0.4387, 0.7072], ["Au", "4g", 0.3728, 0.1736, 0.0976], ["F", "2b", 0.5, 0.5, 0], ["F", "4g", 0.0342, 0.46, 0.416], ["F", "4g", 0.101, 0.1983, 0.8619], ["F", "4g", 0.1028, 0.1422, 0.369], ["F", "4g", 0.1939, 0.2953, 0.6018], ["F", "4g", 0.1922, 0.4145, 0.311], ["F", "4g", 0.2437, 0.1636, 0.1628], ["F", "4g", 0.3608, 0.417, 0.1056], ["F", "4g", 0.3789, 0.0681, 0.5913], ["F", "4g", 0.4135, 0.3198, 0.8224], ["F", "4g", 0.4826, 0.1739, 0.4621]], "relaxed_in": "r²SCAN", "starting_structure": "a measured one from the Crystallography Open Database"}, "ground_state": {"method": "r²SCAN", "program": "dft", "energy_above_hull_meV_per_atom": 0, "magnetic_order": "none"}, "notes_on_the_results": {"notes": ["The remaining notes are on the crystal's structure and ground state.", "The ground state's band edges weren't searched for again with spin–orbit coupling, so its gap with that may be too wide."]}, "run_times": {"this_property": ["HSE06 single point (56 atoms, 8 k-points): 1.7 min on 16 vCPUs (Intel Xeon).", "HSE06 DFPT permittivity and Born charges with their ground state (56 atoms, 8 k-points, further k-points of its own for the field's response): 3.4 min on 32 vCPUs (AMD EPYC).", "Together these used 2.3 vCPU-hours."]}}